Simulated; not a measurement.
{"formula": "HgCdTeSe", "space_group": "R3m", "property": "plasma frequency and Fermi velocity", "method": {"name": "r²SCAN+rVV10", "program": "The DFT code and BoltzTraP2 26.3.1", "known_error": "In our tests on 28 metals, its plasma frequencies missed the measured ones by 13% in the median and were mostly too high, most of all in the magnets Fe and FeSn, at 1.7 and 2.6 times the measured."}, "caution": "Some of these results are doubtful; see the notes after them.", "values": {"plasma_frequency_eV": null, "rms_fermi_velocity_1e5_m_per_s": null, "resistivity_times_mean_free_path_1e-16_ohm_m2": null}, "structure": {"cell": {"a": 4.474, "c": 21.857}, "sites": [["Hg", "3a", 0, 0, 0], ["Cd", "3a", 0, 0, 0.4892], ["Te", "3a", 0, 0, 0.6189], ["Se", "3a", 0, 0, 0.1219]], "relaxed_in": "r²SCAN+rVV10", "starting_structure": "a calculated one from the Alexandria database"}, "ground_state": {"method": "r²SCAN+rVV10", "program": "dft", "energy_above_hull_meV_per_atom": 41, "magnetic_order": "none"}, "notes_on_the_results": {"notes": ["The sums over the Fermi surface are at 300 K, without spin–orbit coupling. The plasma frequency is Drude's, unscreened. All electrons are taken to have one mean free path λ, which isn't calculated. Correlations that make electrons heavier are left out. The figures below failed a check, so they are only a guide, and aren't given as values.", "The plasma frequency is 0.19 eV in the ab plane and 0.12 along c, with a root mean square of 0.17. The root-mean-square velocity is 5.21 × 10⁵ m/s.", "The resistivity times λ is 9300 × 10⁻¹⁶ Ω m² in the ab plane and 26000 along c, with a harmonic mean of 12000. A product of over 999 isn't given as a value, since it is only rough, and the k-mesh's noise can make it far too low.", "With under 0.02 states per eV and atom at the Fermi level the sums are unsure, since the k-meshes may miss or misjudge such small pockets of carriers. The valence and conduction bands overlap by next to nothing, if at all, so the number of carriers depends strongly on the temperature.", "A plasma frequency under 0.2 eV may be mostly the k-mesh's noise.", "These figures fail our check of the slopes at some points, where the interpolated ones are about 9% too steep.", "The remaining notes are on the crystal's structure and ground state.", "The ground state's bands, in r²SCAN+rVV10, touch or overlap only slightly, and that functional can close a real gap."]}, "run_times": {"this_property": ["r²SCAN+rVV10 single point with band energies, 2 runs (4 atoms, 392 k-points): 22 s (bands at 88 k-points) and 26 s (bands at 169 k-points) on 4 vCPUs (AMD EPYC).", "r²SCAN+rVV10 single point with band energies, 11 runs (4 atoms, 392 k-points): from 11 s (bands at 320 k-points) to 82 s (bands at 3,818 k-points) on 16 vCPUs (AMD EPYC), summing to 7.0 min.", "BoltzTraP2, band interpolation and Boltzmann transport, 4 runs (4 atoms, 3 bands): from 4 s (88 irreducible k-points) to 11 s (1,248 irreducible k-points) on 4 vCPUs (AMD EPYC), summing to 24 s.", "BoltzTraP2, band interpolation and Boltzmann transport, 2 runs (4 atoms, 3 bands): 90 s (3,818 irreducible k-points) and 9.2 min (11,473 irreducible k-points) on 32 vCPUs (AMD EPYC).", "Together these used 7.7 vCPU-hours."]}}